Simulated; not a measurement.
{"material": "amorphous SiO₂/largely crystalline HfO₂ with an oxide layer of 75% Y and 25% Tl", "family": "dipole layers between amorphous silica and largely crystalline hafnia", "design": {"dopant": "Tl", "codopant": "Y", "share": 75}, "added_cations_1e14_per_cm2": {"Tl": 1.81, "Y": 5.44}, "method": "Learned potentials made this structure. NEP89 quenched the two films, and PET-MAD relaxed them, and then, with every mass set to 25 u, melted the middle of the stack at 5000 K, held it at 3200 K for 4.5 ps, cooled it to 1400 K in 9 ps and then to 100 K, and relaxed it. r²SCAN at 500 eV (PAW, Γ point, dipole correction) then relaxed it for up to 12 steps, towards 0.12 eV/Å. Atoms tagged 0 stayed where the potentials put them, and those tagged 2 moved as one body. The undoped stacks' and crystalline oxides' values were calculated beforehand in the DFT code, with the same PAW files. A threshold shift is the vacuum step of a blank, which is the same stack with a layer of HfO₂, less this stack's.", "check_against_measurements": "This method missed its check: for six elements, differences between mean shifts were 0.32 V off, where 0.25 was allowed and predicting no change gives 0.44. That supports a large change's direction, and not its size. The other quantities are unchecked. No measured shift was compared for Tl. Measured with Y alone, in other stacks: −0.14 V for 0.1 nm of its oxide, and −0.22 V for 0.7 nm (Zheng et al., IEEE Transactions on Electron Devices, 2022).", "limits": "There is no silicon channel, gate metal or fixed charge, and the layer was put at the interface by hand. The potentials have no explicit long-range electrostatics. PET-MAD's energies favour large dipoles more than r²SCAN's do, so it probably exaggerates differences between layers. The slab's free faces can set its gap. The melt's height is fixed by an assumed volume for each oxide, which the added thickness mostly repeats.", "note": "This is one small glass. Its step scatters from glass to glass by 0.6 to 1.2 V, depending on the layer, so only the mean of many is a prediction. A state's shares are as the DFT code divides it among the atoms, and another division would give other shares.", "zero_of_the_shifts": "The blank only adds HfO₂ to HfO₂, which should shift nothing, yet its vacuum step lies 0.26 ± 0.05 V from that of the stack with no layer, for an unknown cause. So the zero of these shifts is unsure by about that much, and those from the blank were mostly more negative than the measured ones.", "threshold_shift_of_all_cells_V": {"mean": -0.614, "standard_error": 0.071, "cells": 126, "mean_from_the_stack_with_no_layer": -0.345}, "r2SCAN": {"vacuum_step_hafnia_less_silica_eV": -0.553, "slab_gap_eV": 3.444, "highest_filled_state_shares": {"O": 0.94, "Si": 0.0, "Hf": 0.05, "Y": 0.0, "Tl": 0.0}, "lowest_empty_state_shares": {"O": 0.43, "Si": 0.01, "Hf": 0.03, "Y": 0.22, "Tl": 0.31}, "threshold_shift_V": -0.991, "largest_force_left_eV_per_angstrom": 0.111, "dopants": {"Tl": {"effective_coordination_number": 3.82, "oxygen_bond_angstrom": 2.724, "share_of_its_oxygens_on_Si": 0.62, "share_of_its_oxygens_on_Hf": 0.5}, "Y": {"effective_coordination_number": 4.99, "oxygen_bond_angstrom": 2.256, "share_of_its_oxygens_on_Si": 0.31, "share_of_its_oxygens_on_Hf": 0.83}}, "Si_O_Si_bridges": 42, "oxygens_on_one_Si": 12, "O_O_bonds": 0}, "structure_from_the_learned_potentials": {"cell_angstrom": [10.5, 10.5, 29.0], "elements": "O Si Si Si O O O Si O O O O O O O Si O O Si Si O O Si O O Si O O Si O Si O Si O Si O O O Si O O O O O Si Si O O O Si O O O O Si O O Si O O O O O Si O Si O Si Si Si O O O O O Hf O Hf O O Hf Hf Hf Hf Hf O O O Hf O O O O Hf O Hf O O O O O O O O O O O O O Hf O Hf Hf O Hf Hf O O O O Hf Hf O O O Hf O O Hf O Hf Hf Hf O O O Hf O O O O Hf O O O Y Tl O Y Y O Y O O O O O Tl Y O Y O", "tags": "111010100110101011000100100011101000011111101111011010101000010100111010111121111111212121222221221212221222122122211111211122211122221122122121111111111111111111", "positions_angstrom": [[3.755, 7.771, 13.789], [5.853, 9.438, 10.062], [3.349, 6.498, 12.858], [6.634, 8.382, 7.304], [5.36, 1.923, 12.656], [3.826, 2.789, 8.619], [6.109, 0.488, 10.506], [9.465, 2.589, 8.072], [0.504, 2.255, 7.608], [8.538, 6.982, 11.282], [1.99, 7.772, 9.257], [0.215, 10.23, 7.566], [4.275, 9.056, 9.891], [9.564, 5.928, 5.885], [2.113, 9.269, 11.502], [0.152, 10.073, 5.93], [9.12, 4.371, 11.572], [6.101, 3.185, 10.573], [8.408, 1.641, 5.635], [4.251, 2.934, 7.08], [5.741, 6.997, 7.306], [1.975, 5.831, 13.424], [5.97, 5.375, 7.227], [7.142, 5.053, 6.163], [5.16, 2.752, 15.272], [5.689, 0.572, 5.897], [8.088, 7.968, 6.761], [10.138, 7.206, 8.195], [9.166, 2.792, 11.211], [4.441, 5.3, 13.126], [5.73, 4.666, 10.096], [8.391, 1.663, 7.27], [2.906, 4.068, 9.358], [6.766, 9.087, 8.746], [2.854, 0.858, 5.943], [1.548, 0.157, 5.271], [4.211, 0.313, 5.227], [1.322, 0.971, 9.811], [0.928, 6.545, 9.102], [5.472, 8.44, 15.73], [4.133, 4.894, 9.991], [6.447, 8.53, 11.255], [2.093, 3.358, 10.576], [4.683, 4.481, 6.78], [0.754, 6.477, 14.335], [2.919, 8.323, 10.492], [6.258, 5.838, 11.027], [9.208, 2.459, 9.641], [3.076, 2.492, 6.018], [5.327, 1.101, 15.165], [0.341, 6.129, 10.57], [6.43, 4.784, 8.663], [1.838, 5.164, 8.678], [9.149, 4.119, 7.676], [6.977, 7.081, 11.728], [2.651, 0.53, 7.553], [3.322, 6.975, 11.325], [9.586, 7.378, 6.662], [9.504, 0.503, 5.237], [8.792, 3.213, 5.236], [6.974, 1.133, 5.046], [2.441, 1.557, 12.397], [6.045, 9.573, 6.392], [1.513, 1.93, 11.127], [5.433, 1.809, 6.934], [8.686, 4.574, 6.182], [0.036, 2.162, 11.812], [6.344, 1.824, 11.408], [9.684, 5.91, 11.679], [1.196, 0.878, 8.187], [7.937, 1.943, 11.865], [10.424, 8.464, 5.764], [8.423, 2.929, 20.179], [3.175, 1.816, 18.513], [1.454, 2.469, 20.32], [10.404, 9.389, 16.046], [10.21, 1.206, 22.138], [3.235, 3.695, 19.754], [4.18, 5.58, 15.829], [0.288, 0.056, 14.361], [5.094, 1.179, 18.697], [10.327, 3.944, 19.708], [10.357, 8.742, 19.691], [6.676, 8.792, 19.734], [6.71, 4.984, 23.527], [5.023, 7.786, 20.311], [4.961, 8.936, 23.891], [9.916, 0.146, 19.266], [4.961, 7.568, 22.421], [6.402, 2.751, 18.074], [3.206, 3.734, 21.941], [6.71, 6.452, 22.132], [10.213, 3.734, 21.944], [10.209, 4.983, 23.53], [3.208, 1.205, 22.136], [7.216, 9.514, 16.076], [4.957, 3.687, 23.892], [1.462, 8.933, 23.893], [0.637, 5.692, 15.732], [10.209, 6.453, 22.136], [7.156, 8.398, 17.831], [1.462, 3.686, 23.904], [1.459, 0.876, 23.953], [8.46, 0.88, 23.952], [1.01, 8.076, 14.689], [8.456, 6.131, 23.95], [6.717, 3.732, 21.944], [4.961, 0.878, 23.945], [1.66, 4.828, 19.179], [4.96, 2.318, 22.42], [6.717, 8.982, 21.938], [1.277, 1.054, 18.695], [1.459, 7.568, 22.418], [1.459, 6.13, 23.951], [8.46, 7.57, 22.419], [5.576, 4.38, 16.793], [1.522, 10.368, 16.944], [3.872, 0.462, 14.719], [9.39, 5.344, 18.799], [1.394, 7.504, 20.317], [10.21, 10.23, 23.524], [3.138, 8.412, 19.756], [6.815, 0.243, 19.373], [10.397, 2.567, 18.181], [3.212, 6.454, 22.136], [6.712, 10.233, 23.523], [10.212, 8.982, 21.937], [8.469, 7.979, 20.234], [6.455, 4.054, 19.847], [4.77, 4.922, 20.245], [1.459, 2.321, 22.427], [8.462, 2.322, 22.425], [3.209, 10.229, 23.523], [8.465, 3.688, 23.902], [1.76, 9.898, 19.706], [5.425, 0.522, 16.738], [3.209, 4.982, 23.528], [6.713, 1.204, 22.133], [5.056, 2.415, 20.3], [4.962, 6.13, 23.954], [8.463, 8.936, 23.894], [5.456, 6.739, 14.714], [3.209, 8.981, 21.936], [6.834, 5.635, 15.759], [8.838, 0.234, 16.583], [3.674, 9.417, 16.68], [9.016, 9.56, 12.7], [6.653, 5.328, 18.299], [2.247, 9.956, 13.478], [3.892, 3.149, 13.402], [10.177, 8.162, 17.761], [8.453, 1.497, 18.447], [8.648, 8.349, 15.443], [10.044, 6.26, 13.228], [6.692, 0.417, 14.623], [3.89, 4.214, 17.874], [6.818, 7.057, 13.3], [9.612, 2.162, 14.765], [2.334, 5.704, 17.219], [4.371, 9.779, 18.753], [8.389, 6.547, 17.342], [2.954, 7.686, 17.854]]}, "structure_after_r2SCAN": {"cell_angstrom": [10.5, 10.5, 29.0], "elements": "O Si Si Si O O O Si O O O O O O O Si O O Si Si O O Si O O Si O O Si O Si O Si O Si O O O Si O O O O O Si Si O O O Si O O O O Si O O Si O O O O O Si O Si O Si Si Si O O O O O Hf O Hf O O Hf Hf Hf Hf Hf O O O Hf O O O O Hf O Hf O O O O O O O O O O O O O Hf O Hf Hf O Hf Hf O O O O Hf Hf O O O Hf O O Hf O Hf Hf Hf O O O Hf O O O O Hf O O O Y Tl O Y Y O Y O O O O O Tl Y O Y O", "tags": "111010100110101011000100100011101000011111101111011010101000010100111010111121111111212121222221221212221222122122211111211122211122221122122121111111111111111111", "positions_angstrom": [[3.851, 7.101, 14.077], [5.868, 9.395, 10.078], [3.461, 6.15, 12.827], [6.634, 8.382, 7.304], [5.325, 1.754, 12.603], [3.826, 2.789, 8.619], [6.087, 0.467, 10.424], [9.465, 2.589, 8.072], [0.504, 2.255, 7.608], [8.594, 6.966, 11.385], [2.058, 7.627, 9.271], [0.215, 10.23, 7.566], [4.311, 8.95, 9.91], [9.564, 5.928, 5.885], [2.097, 9.17, 11.444], [0.152, 10.073, 5.93], [8.965, 4.323, 11.378], [6.053, 3.187, 10.58], [8.408, 1.641, 5.635], [4.251, 2.934, 7.08], [5.741, 6.997, 7.306], [2.111, 5.326, 13.218], [5.97, 5.375, 7.227], [7.142, 5.053, 6.163], [5.384, 1.891, 15.214], [5.689, 0.572, 5.897], [8.088, 7.968, 6.761], [10.138, 7.206, 8.195], [9.118, 2.736, 11.169], [4.603, 4.958, 12.835], [5.703, 4.672, 10.091], [8.391, 1.663, 7.27], [2.899, 4.041, 9.359], [6.766, 9.087, 8.746], [2.854, 0.858, 5.943], [1.548, 0.157, 5.271], [4.211, 0.313, 5.227], [1.319, 0.966, 9.816], [0.926, 6.475, 9.075], [5.675, 7.411, 15.815], [4.113, 4.931, 9.924], [6.508, 8.526, 11.295], [2.128, 3.313, 10.589], [4.683, 4.481, 6.78], [0.9, 5.915, 14.189], [2.961, 8.213, 10.508], [6.276, 5.898, 10.924], [9.2, 2.352, 9.615], [3.076, 2.492, 6.018], [5.476, 0.269, 14.977], [0.316, 6.043, 10.516], [6.43, 4.784, 8.663], [1.801, 5.08, 8.639], [9.149, 4.119, 7.676], [7.009, 7.049, 11.741], [2.651, 0.53, 7.553], [3.419, 6.958, 11.446], [9.586, 7.378, 6.662], [9.504, 0.503, 5.237], [8.792, 3.213, 5.236], [6.974, 1.133, 5.046], [2.352, 1.468, 12.461], [6.045, 9.573, 6.392], [1.499, 1.919, 11.153], [5.433, 1.809, 6.934], [8.686, 4.574, 6.182], [0.006, 2.183, 11.802], [6.294, 1.789, 11.355], [9.668, 5.776, 11.618], [1.196, 0.878, 8.187], [7.891, 1.886, 11.814], [10.424, 8.464, 5.764], [8.667, 2.017, 19.968], [3.393, 0.997, 18.256], [1.689, 1.533, 20.102], [10.507, 8.61, 15.926], [10.464, 0.242, 21.923], [3.502, 2.783, 19.557], [4.316, 4.397, 15.375], [0.225, -0.448, 14.346], [5.256, 0.207, 18.44], [10.568, 2.996, 19.475], [10.613, 7.814, 19.51], [6.943, 7.845, 19.538], [6.964, 4.021, 23.312], [5.263, 6.882, 20.071], [5.215, 7.973, 23.676], [10.143, -0.786, 19.065], [5.215, 6.605, 22.206], [6.591, 1.807, 17.853], [3.46, 2.77, 21.726], [6.964, 5.489, 21.917], [10.467, 2.77, 21.729], [10.463, 4.019, 23.314], [3.462, 0.241, 21.92], [7.347, 8.587, 15.825], [5.211, 2.724, 23.676], [1.716, 7.97, 23.678], [0.824, 4.988, 15.502], [10.463, 5.489, 21.921], [7.457, 7.531, 17.648], [1.716, 2.723, 23.688], [1.713, -0.088, 23.738], [8.714, -0.084, 23.737], [1.174, 7.485, 14.607], [8.71, 5.168, 23.735], [6.971, 2.768, 21.728], [5.215, -0.086, 23.73], [1.902, 3.886, 18.993], [5.214, 1.355, 22.205], [6.971, 8.018, 21.722], [1.521, 0.137, 18.496], [1.713, 6.604, 22.203], [1.713, 5.166, 23.735], [8.714, 6.606, 22.204], [5.819, 3.432, 16.632], [1.712, 9.538, 16.723], [4.0, -0.292, 14.536], [9.738, 4.406, 18.485], [1.651, 6.568, 20.089], [10.464, 9.266, 23.309], [3.383, 7.5, 19.504], [6.957, -0.699, 19.213], [10.607, 1.614, 17.945], [3.466, 5.49, 21.921], [6.966, 9.27, 23.308], [10.466, 8.019, 21.722], [8.728, 7.007, 20.027], [6.701, 3.088, 19.649], [5.049, 3.978, 20.075], [1.713, 1.357, 22.212], [8.716, 1.359, 22.21], [3.463, 9.266, 23.307], [8.719, 2.724, 23.687], [1.973, 8.977, 19.512], [5.604, -0.432, 16.491], [3.463, 4.019, 23.312], [6.967, 0.24, 21.918], [5.273, 1.457, 20.069], [5.216, 5.166, 23.738], [8.717, 7.973, 23.679], [5.629, 5.885, 14.58], [3.463, 8.018, 21.721], [6.991, 4.747, 15.53], [8.864, -0.629, 16.434], [3.763, 8.402, 16.277], [8.932, 9.741, 12.42], [6.968, 4.363, 18.1], [2.148, 9.871, 13.405], [3.957, 2.955, 13.611], [10.426, 7.296, 17.565], [8.63, 0.517, 18.325], [8.858, 7.465, 15.318], [10.145, 5.821, 13.152], [6.789, -0.451, 14.34], [4.146, 3.464, 17.696], [6.81, 6.857, 13.306], [9.67, 1.595, 15.085], [2.453, 4.798, 17.064], [4.454, 8.872, 18.434], [8.649, 5.677, 17.133], [3.143, 6.726, 17.608]]}, "run_times": ["melt and quench of 2 cells with the learned potential PET-MAD, 64 runs (162 atoms): 1,993 to 5,493 s each on 4 vCPUs (AMD EPYC, Intel Xeon).", "r²SCAN relaxation, 126 runs (162 atoms): 98 to 1,571 s each on 16 vCPUs (AMD EPYC, Intel Xeon).", "HSE06 single point, 3 runs (162 atoms): 834 to 1,563 s each on 16 vCPUs (Intel Xeon)."]}